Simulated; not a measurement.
{"formula": "SrCuScTe2Se", "space_group": "Cmcm", "property": "relaxed structure and formation energy", "method": {"name": "r²SCAN+rVV10", "program": "dft", "known_error": "On compounds with a large volume per atom in our tests, it missed measured formation enthalpies by 0.06 eV per atom and volumes by 1.7% on average. Its competing phases and elements may have used one too. Put on one zero, their energies agreed within 0.13 meV per atom in nine of ten, but about one magnetic run in fifty ended in another state."}, "notes": ["A learned potential took the relaxation's first steps, and DFT finished it. No distortion of lower symmetry was looked for, except any that an order of spins or orbitals brings, so the crystal may be unstable against one.", "The values with spin–orbit coupling rest on a further run, with no atom moved. All the others leave it out.", "The hull is built from a list of measured and predicted phases of these elements, in the same method. Most of those were relaxed by a learned potential and then loosely by DFT, which in a few left the potential's cell as it was.", "In our tests the cohesive energies of 22 transition metals missed by 0.4 eV per atom on average, and a compound carries its elements' errors in proportion.", "Our list of phases has no other structure of this formula, so none was compared.", "r²SCAN+rVV10 puts Cu's and Ag's filled d levels too high, so such a compound's gap is typically 0.6 to 1.1 eV too narrow, and can close.", "With spin–orbit coupling a gap in r²SCAN+rVV10 is usually too narrow, so it needn't be nearer the real one than the gap without."], "caution": "Some of these results are doubtful; see the notes after them.", "structure": {"cell": {"a": 4.16, "b": 14.126, "c": 10.426}, "sites": [["Sr", "4c", 0, 0.2655, 0.25], ["Cu", "4c", 0, 0.5246, 0.25], ["Sc", "4a", 0, 0, 0], ["Te", "8f", 0, 0.3602, 0.5564], ["Se", "4c", 0, 0.9318, 0.25]], "relaxed_in": "r²SCAN+rVV10", "before_relaxation": {"source": "a calculated one from the Open Quantum Materials Database", "space_group": "Cmcm", "cell": {"a": 4.152, "b": 14.336, "c": 10.452}, "sites": [["Sr", "4c", 0, 0.2646, 0.25], ["Cu", "4c", 0, 0.525, 0.25], ["Sc", "4a", 0, 0, 0], ["Te", "8f", 0, 0.3601, 0.5553], ["Se", "4c", 0, 0.9311, 0.25]]}}, "values": {"formation_energy_eV_per_atom": -1.435, "energy_above_hull_meV_per_atom": 16, "cohesive_energy_eV_per_atom": 4.44, "band_gap_eV": 0.54, "gap_is_direct": false, "least_direct_gap_eV": 0.85, "density_g_per_cm3": 5.75, "volume_Å3_per_atom": 25.53, "magnetic_order": "none", "formation_energy_with_spin_orbit_eV_per_atom": -1.429, "band_gap_with_spin_orbit_eV": 0.41, "least_direct_gap_with_spin_orbit_eV": 0.72, "dimensions_of_bonding": 3, "is_polar": false, "nearest_neighbours_Å": {"Cu–Se": 2.46, "Cu–Te": 2.59, "Sc–Se": 2.78, "Sr–Se": 3.14}, "neighbours": {"Sr": "2 Se at 3.14 Å and 6 Te (4 at 3.40 and 2 at 3.46 Å)", "Cu": "2 Se at 2.46 Å, 2 Te at 2.59 Å and 4 Sc at 3.35 Å [CuSe₂Te₂ tetrahedron, angles 102 to 116°]", "Sc": "2 Se at 2.78 Å, 4 Te at 2.93 Å and 4 Cu at 3.35 Å [ScSe₂Te₄ octahedron]", "Te": "1 Cu at 2.59 Å, 2 Sc at 2.93 Å and 3 Sr (2 at 3.40 and 1 at 3.46 Å)", "Se": "2 Cu at 2.46 Å (116° apart), 2 Sc at 2.78 Å and 2 Sr at 3.14 Å"}, "shortest_distances_of_other_pairs_Å": {"Sr–Cu": 3.66}, "lowest_mixture_of_other_formulas": [{"formula": "SrCuScTe3", "space_group": "Cmcm", "share_of_atoms": 0.5, "formation_energy_eV_per_atom": -1.308, "structure_is_from": "our own calculations"}, {"formula": "SrSc2Se4", "space_group": "Pnma", "share_of_atoms": 0.292, "formation_energy_eV_per_atom": -2.121, "structure_is_by_analogy": true}, {"formula": "Cu7Te4", "space_group": "P-3m1", "share_of_atoms": 0.115, "formation_energy_eV_per_atom": -0.071, "structure_is_from": "OQMD"}, {"formula": "SrTe", "space_group": "Fm-3m", "share_of_atoms": 0.083, "formation_energy_eV_per_atom": -2.04, "structure_is_from": "the Materials Project"}, {"formula": "Cu", "share_of_atoms": 0.01}], "energy_above_that_mixture_meV_per_atom": 16}, "notes_on_the_results": {"notes": ["With a gap as narrow as this crystal's, r²SCAN+rVV10 can put the wrong valley lowest, as it does in Ge.", "Through its 6 Te and 2 Se, Sr shares faces with 2 Sr, edges with 4 Sr, 3 Cu and 6 Sc, and corners with 4 Cu and 4 Sc. Through its 2 Te and 2 Se, Cu shares edges with 3 Sr and 4 Sc, and corners with 4 Sr and 2 Cu (Cu–Se–Cu 116°). Through its 4 Te and 2 Se, Sc shares edges with 6 Sr, 4 Cu and 2 Sc, and corners with 4 Sr and 2 Sc (Sc–Se–Sc 139°).", "The formation energy is relative to fcc Sr (ferromagnetic in r²SCAN+rVV10, unlike the real metal; the moments lower that metal by about 8 meV per Sr atom), fcc Cu, hcp Sc (ferromagnetic in r²SCAN+rVV10, unlike the real metal; the moments lower that metal by about 40 meV per Sc atom), trigonal Te and trigonal Se.", "No moments survive from a start with parallel spins.", "The band gap is indirect, from Γ to the zone-boundary point k = (0, 1, 0). The least direct gap lies at Γ. Here k is in the reciprocal axes of the conventional cell."]}, "run_times": {"relaxation_and_ground_state": ["The learned potential PET-MAD, first guess at the structure, which DFT may not use (12 atoms): 10 s on 4 vCPUs (AMD EPYC).", "r²SCAN+rVV10 single point, 3 runs (12 atoms): from 12 s (48 k-points) to 28 s (48 k-points, spin-polarised) on 4 vCPUs (AMD EPYC), summing to 67 s.", "r²SCAN+rVV10 single point (12 atoms, 192 k-points): 12 s on 16 vCPUs (AMD EPYC).", "r²SCAN+rVV10 relaxation (12 atoms, 81 k-points, 6 steps): 12 s on 16 vCPUs (AMD EPYC).", "r²SCAN+rVV10 single point with band energies (12 atoms, 96 k-points, bands at 99 k-points): 19 s on 16 vCPUs (AMD EPYC).", "r²SCAN+rVV10 single point with band energies (12 atoms, 96 k-points, bands at 8 k-points): 17 s on 4 vCPUs (AMD EPYC).", "r²SCAN+rVV10+SOC single point with band energies, 2 runs (12 atoms, 48 k-points): 18 s (bands at 10 k-points) and 19 s (with a search for the band edges over many further k-points) on 16 vCPUs (AMD EPYC).", "Together these used 28 vCPU-minutes."]}}